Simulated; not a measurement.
{"fragment": "Al(CH3CH(CH2)CH3)2F", "formula": "AlC8H18F", "abbreviations": {"CH3CH(CH2)CH3": "isobutyl, C4H9"}, "face": "NiAl(100)", "about": "Part of a network of reactions for the thermal atomic layer deposition of NiAl on itself. The slab was cut from the crystal at rev-vdW-DF2's lattice (a = 2.881 Å), and is 8.6 Å thick, with its lowest 57% of atoms held and Al outermost. In rev-vdW-DF2 its surface energy is 26% above that of the lowest face that was tried, (110), at chemical potentials midway between those of the film's equilibria with its two neighbouring solids. In rev-vdW-DF2's tests of this slab with Cl, CO and an adatom, a finer k-mesh than the energies' moved an energy of adsorption by up to 0.02 eV (1.4%), a wider cell (where the site was the same) by 0.007 eV (0.4%), and more held layers by 0.03 eV (1.9%), where the percentages are of those energies' mean size.", "method": "Plane-wave PAW DFT. rev-vdW-DF2 made the structures and vibrations, from starts that learned potentials proposed, and r²SCAN+rVV10, optB88-vdW and RPBE are single points on those structures. optB88-vdW is close kin to rev-vdW-DF2, so their agreement shows little, and RPBE has no dispersion, so it binds large fragments too weakly. A star marks what is adsorbed. Each fragment is alone in its cell on a clean face, where a film that grows is crowded and rough. Energies are electronic, with no zero-point energy unless they say so. The slab is Al72Ni54, with its lowest 72 atoms held, in a cell of 1.49 nm² by 27.5 Å, with a dipole correction. Its k-mesh is 2×2 shifted for structures and 3×3 shifted for energies, which are extrapolated from a Gaussian smearing of 0.2 eV. Each energy had a search for lower electronic states. rev-vdW-DF2's also tested for a magnet, and the other methods have spin only where it found one. Free molecules and solids were relaxed in rev-vdW-DF2 too, in cells and meshes of their own, and each method has one cutoff for them and the slab. Atoms count as bonded within 1.22 times the sum of their covalent radii plus 0.1 Å, and hollows of different stacking aren't told apart. Wavenumbers are with the slab held still, so by the reduced mass the stretch of a bond to one of its atoms is too low, by up to about half where that atom is much the lighter.", "search": "The learned potential PET-MAD relaxed 112 starts, which were made by docking it at random sites. It then tried 96 changes to the lowest. Another learned potential relaxed 144 more starts. DFT relaxed 4 of the proposed structures.", "known_errors": ["Against 9 binding energies of H, O and small molecules on Ru, Rh and Ir, derived from measurements, the mean absolute error was 0.33 eV (29% of the mean size) in rev-vdW-DF2, 0.49 (43%) in r²SCAN+rVV10, 0.33 (29%) in optB88-vdW and 0.29 (25%) in RPBE. In rev-vdW-DF2, all of them were too strong. RPBE's error is mostly that of NH₃ and two alkanes, which it binds too weakly or not at all. In rev-vdW-DF2, 7 differences between them of over 0.2 eV (0.61 on average) were 25% off, and 100% had the right sign. So rev-vdW-DF2 missed our pass mark (0.2 eV and 25%, with differences under 50% off and 85% right in sign). Trends between faces are barely tested. No measured case had a halogen, a precursor or a large ligand, or was on Mo or a compound.", "In all 26 whole reactions that were checked against tabulated enthalpies (of metal halides, carbonyls and RuO₄), all four methods put the way from the gaseous precursor to the film too far uphill, by a mean 1.6 to 1.9 eV a molecule (47% to 57% of the mean size). Their spread doesn't show this error, and how it's shared among the steps is unknown.", "A random 75 early fragments were searched again, about three times as hard and from another seed. In rev-vdW-DF2 that found a state over 0.1 eV lower (3% of a mean formation energy) in 6 of them, by at most 0.8 eV. The larger ones among them had had about 50 to 65 starts on PET-MAD, where later ones have 112."], "first_starts_that_became_something_else_on_PET-MAD": {"Al(CH3CH(CH2)CH3)F* + CH3CH(CH2)CH3*": 12, "AlF* + 2 CH3CH(CH2)CH3*": 1}, "adsorption_energy_eV": {"reaction": "Al(CH3CH(CH2)CH3)2F(g) → Al(CH3CH(CH2)CH3)2F*", "rev-vdW-DF2": -2.41, "r²SCAN+rVV10": -2.66, "optB88-vdW": -2.57, "RPBE": -0.95, "range": "1.71 eV, 80% of their mean size (0.25 eV without RPBE)", "signs": "agree"}, "formation_energy_eV": {"reaction": "Al(solid) + 8 CH4(g) + HF(g) → Al(CH3CH(CH2)CH3)2F* + 7.5 H2(g)", "rev-vdW-DF2": 1.39, "r²SCAN+rVV10": 1.76, "optB88-vdW": 0.97, "RPBE": 4.09, "range": "3.12 eV, 152% of their mean size (0.79 eV without RPBE)", "signs": "agree"}, "desorption": {"about": "Whole, by detailed balance with an ideal gas, assuming that every collision sticks with no barrier, on 15 sites a nm². It may react sooner. The adsorbate's atoms vibrate harmonically on a rigid slab, with imaginary modes and those under 50 cm⁻¹ raised to that, which understates the entropy of what is loosely bound.", "°C": [200, 300, 400], "rev-vdW-DF2_zero_point_change_on_adsorbing_eV": -0.08, "free_energy_of_adsorption_at_10_Pa_eV": {"rev-vdW-DF2": [-1.0, -0.7, -0.41], "r²SCAN+rVV10": [-1.26, -0.96, -0.66], "optB88-vdW": [-1.17, -0.87, -0.57], "RPBE": [0.45, 0.75, 1.05]}, "log10_rate_constant_per_s": {"rev-vdW-DF2": [-6.9, -2.4, 0.7], "r²SCAN+rVV10": [-9.6, -4.7, -1.2], "optB88-vdW": [-8.6, -3.9, -0.5], "RPBE": [8.6, 10.4, 11.6], "range": [18.2, 15.1, 12.8], "range_without_RPBE": [2.7, 2.3, 1.9]}}, "in_rev-vdW-DF2": {"bonded": "Al to 2 Al; F to 1 Al", "bonds_to_the_slab_Å": {"Al1–Al(s)": [2.65, 3.16], "F28–Al(s)": [1.81]}, "own_bonds_Å": {"Al1–C2": 2.0, "C2–C5": 1.53, "C5–H6": 1.14, "C5–C7": 1.53, "C5–C11": 1.52, "Al1–C15": 2.0, "C15–C18": 1.53, "C18–H19": 1.14, "C18–C20": 1.52, "C18–C24": 1.53, "Al1–F28": 1.92}, "bader_charge_e": -0.59, "bader_charges_e": {"Al1": 2.03, "C2": -0.64, "C5": 0.08, "C7": 0.02, "C11": 0.01, "C15": -0.64, "C18": 0.08, "C20": 0.01, "C24": 0.02, "F28": -0.97}, "work_function_eV": {"clean": 4.24, "with_it": 3.98}, "largest_move_of_a_slab_atom_Å": 0.15, "wavenumbers_cm-1": "38 44 47 62 68 79 85 95 100 150 168 181 194 204 229 233 256 260 310 345 364 373 378 419 428 433 593 597 627 657 801 801 872 874 932 934 936 939 974 986 1035 1045 1118 1121 1146 1148 1164 1168 1221 1224 1248 1250 1339 1340 1357 1358 1384 1387 1419 1423 1427 1428 1438 1439 1442 1445 2430 2443 2887 2891 2910 2912 2915 2921 2927 2929 2973 2976 2978 2979 2982 2984 2991 2993", "poses_and_their_eV_above_it_on_the_structures_mesh": [["Al to 2 Al; F to 1 Al", 0.0], ["Al to 2 Al; F to 1 Al", 0.05]], "structure_Å": "Al1 0.00 0.00 2.58; C2 1.26 -1.22 3.55; H3 2.27 -0.81 3.40; H4 1.05 -1.14 4.63; C5 1.25 -2.70 3.18; H6 1.31 -2.76 2.04; C7 2.47 -3.47 3.68; H8 2.46 -4.52 3.34; H9 3.41 -3.00 3.34; H10 2.48 -3.48 4.78; C11 -0.05 -3.40 3.56; H12 -0.92 -2.89 3.11; H13 -0.18 -3.37 4.66; H14 -0.07 -4.45 3.24; C15 -1.25 1.20 3.59; H16 -0.86 2.23 3.48; H17 -1.17 0.96 4.67; C18 -2.73 1.17 3.20; H19 -2.78 1.27 2.06; C20 -3.39 -0.16 3.54; H21 -4.44 -0.19 3.20; H22 -2.86 -1.00 3.06; H23 -3.38 -0.32 4.63; C24 -3.53 2.36 3.73; H25 -3.08 3.31 3.42; H26 -3.54 2.33 4.84; H27 -4.57 2.33 3.38; F28 1.23 1.28 1.85; Al(s) 1.31 1.36 0.05; Al(s) -0.76 -0.72 0.14"}, "doubts": ["Some of these results are doubtful; see the notes after them."], "notes_on_the_results": {"doubts": ["In DFT 1 of its 4 starts didn't stay whole, and the lowest of those became Al(CH3CH(CH2)CH3)F* + CH3CH(CH2)CH3*, so this minimum may be a high and short-lived one, whose energy is no guide to how strongly the face binds it."]}, "run_times": ["a search for a fragment's poses with the learned potential PET-MAD (154 atoms): 1,733 s on 16 vCPUs (Intel Xeon).", "relaxations with a learned potential, and not DFT (154 atoms): 52 s on one shared H100.", "rev-vdW-DF2 relaxation of a slab, 5 runs (126 to 154 atoms): 69 to 656 s each on 16 vCPUs (AMD EPYC, Intel Xeon).", "rev-vdW-DF2 single point on a slab, with a search for lower electronic states, 3 runs (126 to 154 atoms): 41 to 721 s each on 16 vCPUs (AMD EPYC).", "r²SCAN+rVV10 single point on a slab, with a search for lower electronic states, 2 runs (126 to 154 atoms): 311 to 570 s each on 16 vCPUs (Intel Xeon).", "optB88-vdW single point on a slab, with a search for lower electronic states, 2 runs (126 to 154 atoms): 101 to 259 s each on 16 vCPUs (AMD EPYC, Intel Xeon).", "RPBE single point on a slab, with a search for lower electronic states, 2 runs (126 to 154 atoms): 85 to 196 s each on 16 vCPUs (AMD EPYC, Intel Xeon).", "rev-vdW-DF2 force constants of an adsorbate by finite differences in the DFT code, 5 runs (154 atoms): 872 to 2,817 s each on 16 vCPUs (AMD EPYC, Intel Xeon)."]}